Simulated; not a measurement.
{"formula": "Cu2Al", "space_group": "Cmcm", "property": "optical response and colour of a metal", "method": {"name": "r²SCAN", "program": "dft", "known_error": "In our tests on 21 metals, its reflectance near 633 nm missed the measured one by 4 percentage points in the median, but by 19 to 28 in copper, TiN and AuAl₂, and in an earlier test by 38 in VN."}, "notes": ["The spectrum is that of independent particles, without local fields or spin–orbit coupling. The free electrons' damping isn't calculated, but taken as 0.1 eV. The transitions between bands are smeared by 0.1 eV, and their lifetimes, which would smooth peaks and dips, are left out.", "A reflectance is a flat surface's at normal incidence, and the colour is that of its mirror reflection in daylight. They and ε are means over polarisations. The film is free-standing and has that mean ε, and the sunlight is AM1.5G. The sphere is far smaller than the wavelength, and a value for a range is a mean over photon energy. The dip is the lowest clear local minimum from 390 to 750 nm, and its place is only rough.", "r²SCAN puts the filled d bands of Cu too high, so any transitions from them begin too low, in a true metal by some tenths of an eV.", "The lowest plasmon is taken as the first energy at which ε₁ rises through zero with an ε₂ under 2, or under 5 if that zero is sharp. The strongest peak of energy loss can lie far higher. Over 8 eV ε₁ often grazes zero, so the plasmon can be many eV wide, and another zero could have counted. Its energy hasn't been tested against measurement."], "values": {"unscreened_plasma_energy_of_free_electrons_eV": 7.81, "least_unscreened_plasma_energy_over_polarisations_eV": 7.23, "polarisation_of_plasmon_and_onset": "along c", "lowest_plasmon_eV": 15.83, "interband_onset_eV": null, "reflectance_percent": {"450 nm": 50, "550 nm": 44, "633 nm": 67, "650 nm": 70}, "permittivity_at_633_nm": {"ε1": -7.9, "ε2": 8.0}, "dip_in_reflectance": {"wavelength_nm": 530, "reflectance_percent": 39}, "interband_ε2": {"0.5 eV": 30, "0.75 eV": 27, "1 eV": 37, "1.25 eV": 17, "1.5 eV": 9.3, "2 eV": 7.4, "3 eV": 17, "5 eV": 6.0}, "plasmonic_quality_−ε1/ε2_at_633_nm": 0.98, "colour_CIELAB": {"L*": 76, "a*": 17, "b*": 0, "C*": 17}, "sunlight_absorbed_by_an_opaque_piece_percent": 28, "daylight_through_a_10_nm_film_percent": 41, "width_of_hyperbolic_range_eV": 0.0, "absorption_of_a_small_sphere_in_water_um2_per_um3": {"400 to 700 nm": 19, "700 to 1350 nm": 2.8}, "mean_interband_ε2_from_800_to_2500_nm": 24}, "structure": {"cell": {"a": 7.974, "b": 4.365, "c": 4.246}, "sites": [["Cu", "8g", 0.1673, 0.1968, 0.25], ["Al", "4c", 0, 0.7058, 0.25]], "relaxed_in": "r²SCAN", "starting_structure": "a calculated one, made by putting other elements into a structure from the Materials Project or the Crystallography Open Database and relaxing it with the learned potential PET-OMat"}, "ground_state": {"method": "r²SCAN", "program": "dft", "energy_above_hull_meV_per_atom": 8, "magnetic_order": "none"}, "notes_on_the_results": {"notes": ["The free electrons' plasma energy is 7.81 eV (7.2 along a, 7.9 along b and 8.3 along c). The plasmon is given for light polarised along c, where the crystal conducts best. With the transitions between bands, the lowest plasmon lies at 15.83 eV, where that polarisation's ε₁ rises through zero and ε₂, with the free electrons' part, is 0.91. By axis, the lowest plasmons are: 2.27 eV along a, none under 8 eV (a zero at 2.34 eV is too damped) along b and none under 8 eV along c.", "Up to 8 eV, the mean ε₂ of the transitions between bands has local peaks of 37 at 1.0 eV and 17 at 3.0 eV. For light polarised along c, the ε₂ of the transitions between bands is already over 1 at 0.3 eV, the lowest energy that is looked at, so no onset is given. A clear window, in which it stays under 1 just above the plasmon, is looked for only where the plasmon lies under 5 eV.", "At 633 nm, by axis, ε is −9.7 + 4.7i along a, −6.6 + 7.6i along b and −7.3 + 12i along c. Depending on the polarisation, it reflects 78% along a, 62% along b and 61% along c, a contrast of 17 points.", "Between 0.5 and 5 eV, a small sphere of it in water absorbs with its most prominent peak at 2.17 eV, where its cross-section for each volume is 35 μm² per μm³ and ε is −3.2 + 3.5i for the polarisation that absorbs most. By 5 eV that cross-section has risen further, to 86. The sphere's plasmon needs ε₁ near −3.5 and a small ε₂.", "From 2.27 eV to 3.13 eV, ε₁ is negative for one polarisation and positive for another. But to count as hyperbolic it has to be larger in size than ε₂ in both, and no such range is 0.05 eV wide. Within that stretch it comes nearest at 2.30 eV, where ε is 1.2 + 3.5i along a, −0.60 + 12i along b and −4.3 + 12i along c."]}, "run_times": {"this_property": ["r²SCAN single point with independent-particle optics (6 atoms, 900 k-points, 450-point k-mesh for the optics, 67 bands, k·p interpolation between the k-points): 51 s on 4 vCPUs (AMD EPYC)."]}}